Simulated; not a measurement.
{"formula": "NaTaF6", "space_group": "Fm-3m", "property": "spin–orbit splittings at the band edges", "method": {"name": "r²SCAN with spin–orbit coupling", "program": "dft", "known_error": "In our tests on 11 semiconductors with no atom heavier than tellurium, r²SCAN's split-off energies were typically 5% under the measured ones (in Carrier and Wei, arXiv:cond-mat/0403409), while its gaps are usually too narrow, and its spin splittings have had only one test against measurement (Sakano et al., arXiv:1205.3005)."}, "notes": ["The bands, and so the gap, were made self-consistent with spin–orbit coupling, with no atom moved.", "The crystal has an inversion, which with time reversal keeps every level twofold, so no band's spins are split.", "The remaining notes are on the crystal's structure and ground state.", "The gap of a halide in r²SCAN is typically 25 to 35% too narrow, by our tests.", "With spin–orbit coupling a gap in r²SCAN is usually too narrow, so it needn't be nearer the real one than the gap without."], "caution": "Some of these results are doubtful; see the notes after them.", "structure": {"cell": {"a": 8.352}, "sites": [["Na", "4a", 0, 0, 0], ["Ta", "4b", 0.5, 0.5, 0.5], ["F", "24e", 0.2719, 0, 0]], "relaxed_in": "r²SCAN", "starting_structure": "a calculated one, made by putting other elements into a structure from the Materials Project or the Crystallography Open Database and relaxing it with the learned potential PET-OMat"}, "values": {"r²SCAN_gap_without_the_coupling_eV": 7.15, "r²SCAN_gap_with_the_coupling_eV": 6.99, "valence_top_at": "Γ", "conduction_bottom_at": "Γ", "valence_spin_splitting_meV": 0, "valence_spin_splitting_coefficient_α_eV_Å": 0, "conduction_split_off_energy_eV": 0.49, "conduction_spin_splitting_meV": 0, "conduction_spin_splitting_coefficient_α_eV_Å": 0}, "ground_state": {"method": "r²SCAN", "program": "dft", "energy_above_hull_meV_per_atom": 0, "magnetic_order": "none"}, "notes_on_the_results": {"notes": ["Without the coupling, the valence edge at Γ is a threefold level. With it, the second pair of levels there lies under 1 meV lower than the first, and the third 32 meV lower. The closest fit to one threefold level has a split-off energy of 32 meV. That doesn't count as a value, since without the coupling another level lies 524 meV lower, and the coupling here may be strong enough to mingle the two.", "Without the coupling, the conduction edge at Γ is a threefold level. With it, the edge there is fourfold, counting spins, and a twofold level lies 486 meV higher, which is the split-off energy."]}, "run_times": {"this_property": ["r²SCAN+SOC single point with band energies (8 atoms, 4×4×4 k-mesh, with a search for the band edges over many further k-points): 5 s on 16 vCPUs (AMD EPYC)."]}}